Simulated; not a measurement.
{"formula": "Ba5Os3O15Cl", "space_group": "P6_3cm", "property": "Bader charges", "method": {"name": "r²SCAN, with Bader's analysis of the density", "program": "our DFT code", "known_error": "In our tests on over 100 crystals, our DFT code's and VASP's mean charges of an element differed by 0.01 e in the median, and by about 0.3 e at most, in perchlorates, where our DFT code's match a calculation with all the electrons."}, "notes": ["Sites are numbered by element in the order of the structure's list, and are given only where an element's atoms differ by 0.05 e or more.", "A Bader charge is not an oxidation state: in a salt it's usually smaller, and in an alloy it also counts how the atoms share the space.", "Our own script averages the atoms' charges, and gives any maximum of the density on a bond between two like atoms of a non-metal or metalloid to those atoms.", "The values leave out spin–orbit coupling.", "The remaining notes are on the crystal's structure and ground state.", "With spin–orbit coupling a gap in r²SCAN is usually too narrow, so it needn't be nearer the real one than the gap without.", "The magnetic orders were compared without spin–orbit coupling, which is strong on Os, and can change which is lowest.", "r²SCAN can choose the wrong magnetic order, or give one to a crystal that really has none."], "caution": "The crystal's structure or ground state is in some doubt; see the notes after the results.", "values": {"mean_charges_e": {"Ba": 1.66, "Os": 2.63, "Cl": -0.83, "O": -1.03}, "charges_of_unlike_sites_e": {"O1": -0.88, "O2": -1.08, "O3": -1.05}, "mean_basin_volumes_Å3": {"Ba": 23.8, "Os": 11.5, "Cl": 34.1, "O": 14.7}}, "structure": {"cell": {"a": 10.954, "c": 7.853}, "sites": [["Ba", "4b", "1/3", "2/3", 0], ["Ba", "6c", 0.2639, 0, 0.2337], ["Os", "6c", 0.3886, 0, 0.7866], ["Cl", "2a", 0, 0, 0.4538], ["O", "6c", 0.2947, 0, 0.6109], ["O", "12d", 0.13, 0.5527, 0.2555], ["O", "12d", 0.1312, 0.3889, 0.9332]], "relaxed_in": "r²SCAN", "starting_structure": "a calculated one from the Materials Project"}, "ground_state": {"method": "r²SCAN", "program": "our DFT code", "energy_above_hull_meV_per_atom": 0, "magnetic_order": "ferromagnetic", "kind_of_order_is_decided_in_this_method": false}, "notes_on_the_results": {"notes": ["The remaining notes are on the crystal's structure and ground state.", "The magnetic order is undecided, since the lowest states are too close to rank with confidence.", "The ground state's band edges weren't searched for again with spin–orbit coupling, so its gap with that may be too wide.", "Without a U, the gap in r²SCAN of a compound with moments on an open d shell can be several times too narrow."]}, "run_times": {"this_property": ["Our DFT code, r²SCAN single point with Bader charges (48 atoms, 80 k-points, spin-polarised): 1.7 min on 16 vCPUs (AMD EPYC)."]}}